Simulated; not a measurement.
{"material": "amorphous SiO₂/largely crystalline HfO₂ with an oxide layer of 75% W and 25% Lu", "family": "dipole layers between amorphous silica and largely crystalline hafnia", "design": {"dopant": "Lu", "codopant": "W", "share": 75}, "added_cations_1e14_per_cm2": {"Lu": 1.81, "W": 5.44}, "method": "Learned potentials made this structure. NEP89 quenched the two films, and PET-MAD relaxed them, and then, with every mass set to 25 u, melted the middle of the stack at 5000 K, held it at 3200 K for 4.5 ps, cooled it to 1400 K in 9 ps and then to 100 K, and relaxed it. r²SCAN at 500 eV (PAW, Γ point, dipole correction) then relaxed it for up to 12 steps, towards 0.12 eV/Å. Atoms tagged 0 stayed where the potentials put them, and those tagged 2 moved as one body. The undoped stacks' and crystalline oxides' values were calculated beforehand in the DFT code, with the same PAW files. A threshold shift is the vacuum step of a blank, which is the same stack with a layer of HfO₂, less this stack's.", "check_against_measurements": "This method missed its check: for six elements, differences between mean shifts were 0.32 V off, where 0.25 was allowed and predicting no change gives 0.44. That supports a large change's direction, and not its size. The other quantities are unchecked. No measured shift was compared for Lu. No measured shift was compared for W.", "limits": "There is no silicon channel, gate metal or fixed charge, and the layer was put at the interface by hand. The potentials have no explicit long-range electrostatics. PET-MAD's energies favour large dipoles more than r²SCAN's do, so it probably exaggerates differences between layers. The slab's free faces can set its gap. The melt's height is fixed by an assumed volume for each oxide, which the added thickness mostly repeats.", "note": "This is one small glass. Its step scatters from glass to glass by 0.6 to 1.2 V, depending on the layer, so only the mean of many is a prediction. A state's shares are as the DFT code divides it among the atoms, and another division would give other shares.", "zero_of_the_shifts": "The blank only adds HfO₂ to HfO₂, which should shift nothing, yet its vacuum step lies 0.26 ± 0.05 V from that of the stack with no layer, for an unknown cause. So the zero of these shifts is unsure by about that much, and those from the blank were mostly more negative than the measured ones. This layer's mean shift is negative from the blank and positive from the stack with no layer, so the calculation doesn't show which way it moves a threshold.", "threshold_shift_of_all_cells_V": {"mean": -0.038, "standard_error": 0.074, "cells": 126, "mean_from_the_stack_with_no_layer": 0.243}, "r2SCAN": {"vacuum_step_hafnia_less_silica_eV": -2.396, "slab_gap_eV": 2.621, "highest_filled_state_shares": {"O": 0.95, "Si": 0.04, "Hf": 0.0, "W": 0.0, "Lu": 0.01}, "lowest_empty_state_shares": {"O": 0.39, "Si": 0.01, "Hf": 0.02, "W": 0.57, "Lu": 0.01}, "threshold_shift_V": 1.48, "largest_force_left_eV_per_angstrom": 0.115, "dopants": {"Lu": {"effective_coordination_number": 5.7, "oxygen_bond_angstrom": 2.234, "share_of_its_oxygens_on_Si": 0.46, "share_of_its_oxygens_on_Hf": 0.15}, "W": {"effective_coordination_number": 4.31, "oxygen_bond_angstrom": 1.825, "share_of_its_oxygens_on_Si": 0.24, "share_of_its_oxygens_on_Hf": 0.28}}, "Si_O_Si_bridges": 43, "oxygens_on_one_Si": 11, "O_O_bonds": 0}, "structure_from_the_learned_potentials": {"cell_angstrom": [10.5, 10.5, 31.0], "elements": "O O O O O O O O O O Si O O Si O Si O Si Si Si O O Si O Si Si O O O O O O O O O Si Si Si Si O O O O Si Si Si Si O O O O O O Si O Si Si Si O Si Si O O O Si O O O O O O O O O Hf O O Hf O O O O Hf Hf O Hf Hf O O O O O O O Hf Hf Hf O O O Hf O O O O Hf O O O O O Hf Hf O O O O Hf O O O Hf Hf O O Hf Hf O O O Hf O Hf O O Hf Hf O Hf O Hf O O O W O W O O O O W O O O W Lu O O Lu O W O O O O O O O O O O W", "tags": "11111101011001100110110011000111111010000000110010101101010001010100000021221212222211112112111112211221111222121222221121212211222221111121221111111111111111111111111111111", "positions_angstrom": [[2.395, 5.048, 12.583], [7.664, 6.508, 15.937], [9.091, 9.816, 10.913], [0.746, 0.759, 10.68], [0.811, 5.158, 10.327], [6.157, 6.959, 13.784], [4.453, 9.65, 7.07], [0.488, 0.512, 14.879], [8.537, 1.467, 6.621], [9.24, 5.949, 11.492], [6.396, 5.913, 14.979], [7.376, 3.233, 5.308], [0.946, 4.693, 7.31], [2.532, 3.516, 12.986], [5.799, 0.246, 10.967], [6.876, 3.673, 9.231], [5.668, 2.308, 6.833], [5.95, 10.412, 12.548], [0.85, 2.41, 10.608], [7.638, 4.477, 6.349], [7.781, 4.457, 10.342], [6.969, 2.099, 9.642], [7.037, 1.801, 6.093], [3.736, 7.984, 9.128], [1.085, 10.458, 18.368], [10.221, 10.26, 9.878], [4.227, 7.091, 6.722], [0.634, 2.072, 6.901], [2.06, 8.692, 7.203], [9.512, 8.207, 12.994], [9.079, 2.305, 16.163], [3.201, 5.83, 10.193], [7.519, 10.165, 12.97], [9.922, 3.287, 10.819], [1.593, 7.295, 15.678], [10.15, 5.696, 7.333], [10.166, 6.736, 12.67], [1.544, 3.213, 7.639], [5.978, 0.838, 9.48], [6.539, 0.26, 5.716], [0.088, 8.867, 9.035], [5.784, 6.479, 8.698], [7.687, 3.846, 7.847], [4.573, 2.698, 7.959], [5.927, 7.666, 12.361], [4.515, 6.716, 9.788], [0.469, 8.68, 7.453], [9.09, 5.178, 6.208], [5.154, 6.803, 11.264], [5.279, 3.87, 8.873], [5.129, 9.026, 12.718], [10.352, 9.984, 6.678], [1.948, 2.638, 11.782], [8.426, 9.067, 12.161], [9.738, 0.863, 8.808], [1.929, 5.832, 11.227], [5.798, 6.813, 7.091], [9.64, 4.942, 10.233], [4.536, 1.378, 8.915], [9.944, 0.983, 7.207], [3.575, 8.362, 7.54], [7.323, 8.009, 11.624], [6.461, 5.6, 6.262], [8.256, 10.438, 20.183], [6.073, 9.755, 6.932], [7.14, 2.502, 12.951], [9.519, 5.755, 8.827], [6.605, 8.215, 6.781], [3.15, 3.108, 7.298], [6.627, 10.364, 8.348], [1.504, 2.949, 9.227], [10.481, 7.232, 6.936], [4.733, 1.337, 23.875], [7.71, 8.888, 17.331], [1.231, 8.058, 25.264], [1.228, 9.312, 23.681], [9.833, 3.57, 18.402], [6.48, 5.474, 24.164], [7.12, 1.271, 18.144], [1.233, 6.587, 23.877], [6.479, 4.099, 25.634], [8.227, 9.314, 23.682], [9.98, 5.475, 24.164], [4.732, 2.807, 25.266], [6.477, 6.443, 18.295], [1.282, 3.782, 21.561], [9.924, 1.142, 20.389], [10.06, 5.204, 21.993], [8.23, 6.59, 23.874], [1.002, 5.253, 17.278], [3.013, 2.652, 21.673], [1.234, 4.061, 23.684], [8.183, 7.66, 19.842], [6.463, 10.444, 22.006], [3.025, 6.516, 20.3], [1.217, 8.955, 21.621], [3.176, 1.164, 20.153], [2.982, 1.659, 25.692], [2.98, 4.1, 25.643], [4.728, 7.609, 20.126], [8.253, 3.798, 21.577], [9.976, 1.66, 25.691], [2.982, 6.91, 25.692], [6.519, 2.645, 21.689], [1.203, 7.522, 20.069], [6.453, 6.459, 20.405], [2.961, 7.905, 21.83], [6.48, 9.35, 25.64], [8.231, 1.342, 23.866], [4.731, 6.589, 23.873], [4.807, 2.39, 19.857], [9.978, 0.224, 24.165], [4.759, 3.757, 21.501], [6.479, 6.908, 25.691], [9.98, 6.91, 25.69], [4.737, 9.313, 23.679], [4.728, 4.062, 23.683], [2.98, 0.224, 24.164], [4.815, 10.384, 20.032], [10.026, 2.672, 21.759], [1.23, 1.337, 23.881], [4.733, 9.069, 21.576], [4.732, 8.058, 25.264], [9.81, 6.904, 18.006], [2.981, 9.351, 25.633], [8.23, 2.808, 25.26], [6.501, 1.145, 20.227], [8.283, 2.43, 19.925], [8.231, 4.066, 23.678], [6.485, 1.657, 25.689], [8.23, 8.059, 25.265], [9.979, 4.102, 25.636], [6.483, 0.222, 24.164], [2.974, 5.193, 21.926], [1.101, 10.268, 20.061], [9.922, 6.439, 20.325], [8.198, 9.048, 21.588], [7.212, 3.909, 17.639], [1.23, 2.81, 25.268], [2.973, 10.442, 21.908], [2.981, 5.472, 24.169], [9.976, 9.352, 25.637], [9.904, 7.879, 21.766], [6.421, 5.162, 22.026], [7.98, 7.247, 17.605], [4.169, 3.374, 13.198], [8.337, 2.574, 17.813], [1.833, 3.023, 14.364], [6.823, 4.557, 14.159], [6.52, 7.913, 21.839], [5.609, 2.748, 15.738], [1.306, 7.175, 17.331], [1.183, 5.014, 19.894], [3.082, 3.808, 18.134], [5.174, 5.616, 15.946], [1.294, 3.701, 18.188], [5.113, 4.503, 17.661], [1.13, 7.074, 11.973], [4.793, 5.094, 19.924], [8.554, 4.184, 12.783], [8.213, 5.199, 20.174], [0.252, 2.179, 15.037], [10.194, 0.799, 18.329], [2.527, 0.658, 18.271], [2.879, 6.823, 18.139], [1.01, 9.015, 17.655], [10.021, 10.417, 22.052], [1.291, 2.468, 19.828], [9.788, 2.664, 13.637], [9.913, 5.612, 13.785], [1.094, 2.593, 16.782], [5.258, 0.95, 13.6], [5.703, 2.743, 13.987]]}, "structure_after_r2SCAN": {"cell_angstrom": [10.5, 10.5, 31.0], "elements": "O O O O O O O O O O Si O O Si O Si O Si Si Si O O Si O Si Si O O O O O O O O O Si Si Si Si O O O O Si Si Si Si O O O O O O Si O Si Si Si O Si Si O O O Si O O O O O O O O O Hf O O Hf O O O O Hf Hf O Hf Hf O O O O O O O Hf Hf Hf O O O Hf O O O O Hf O O O O O Hf Hf O O O O Hf O O O Hf Hf O O Hf Hf O O O Hf O Hf O O Hf Hf O Hf O Hf O O O W O W O O O O W O O O W Lu O O Lu O W O O O O O O O O O O W", "tags": "11111101011001100110110011000111111010000000110010101101010001010100000021221212222211112112111112211221111222121222221121212211222221111121221111111111111111111111111111111", "positions_angstrom": [[2.542, 4.988, 12.486], [7.991, 6.289, 15.673], [9.127, 9.788, 10.934], [0.771, 0.731, 10.673], [0.8, 5.119, 10.325], [6.268, 6.884, 13.712], [4.453, 9.65, 7.07], [1.052, 0.264, 14.391], [8.537, 1.467, 6.621], [9.266, 5.874, 11.532], [6.611, 5.793, 14.824], [7.376, 3.233, 5.308], [0.946, 4.693, 7.31], [2.82, 3.457, 12.81], [5.827, 0.182, 10.941], [6.876, 3.673, 9.231], [5.668, 2.308, 6.833], [5.969, 10.286, 12.499], [0.901, 2.372, 10.602], [7.638, 4.477, 6.349], [7.838, 4.418, 10.323], [6.955, 2.106, 9.67], [7.037, 1.801, 6.093], [3.736, 7.984, 9.128], [1.642, 9.971, 18.096], [10.227, 10.253, 9.875], [4.227, 7.091, 6.722], [0.634, 2.072, 6.901], [2.06, 8.692, 7.203], [9.522, 8.102, 12.975], [9.589, 1.812, 15.944], [3.186, 5.791, 10.083], [7.519, 10.02, 12.962], [9.969, 3.241, 10.852], [2.167, 6.791, 15.423], [10.15, 5.696, 7.333], [10.237, 6.658, 12.658], [1.544, 3.213, 7.639], [5.978, 0.838, 9.48], [6.539, 0.26, 5.716], [0.088, 8.867, 9.035], [5.784, 6.479, 8.698], [7.687, 3.846, 7.847], [4.573, 2.698, 7.959], [5.964, 7.567, 12.289], [4.503, 6.692, 9.754], [0.469, 8.68, 7.453], [9.09, 5.178, 6.208], [5.139, 6.705, 11.237], [5.279, 3.87, 8.873], [5.142, 8.913, 12.663], [10.352, 9.984, 6.678], [2.104, 2.58, 11.681], [8.449, 8.965, 12.124], [9.738, 0.863, 8.808], [1.964, 5.778, 11.172], [5.798, 6.813, 7.091], [9.619, 4.916, 10.222], [4.536, 1.378, 8.915], [9.944, 0.983, 7.207], [3.575, 8.362, 7.54], [7.343, 7.938, 11.526], [6.461, 5.6, 6.262], [8.788, 9.95, 19.918], [6.073, 9.755, 6.932], [7.427, 2.273, 13.036], [9.519, 5.755, 8.827], [6.605, 8.215, 6.781], [3.15, 3.108, 7.298], [6.627, 10.364, 8.348], [1.504, 2.949, 9.227], [10.481, 7.232, 6.936], [5.279, 0.812, 23.606], [8.219, 8.521, 17.23], [1.777, 7.533, 24.996], [1.774, 8.787, 23.412], [10.347, 3.094, 18.159], [7.026, 4.949, 23.895], [7.597, 0.846, 17.888], [1.779, 6.062, 23.608], [7.025, 3.574, 25.365], [8.773, 8.789, 23.413], [10.526, 4.95, 23.895], [5.278, 2.282, 24.997], [7.033, 5.992, 18.074], [1.812, 3.278, 21.298], [10.459, 0.641, 20.109], [10.6, 4.701, 21.731], [8.776, 6.065, 23.605], [1.523, 4.764, 17.015], [3.545, 2.149, 21.418], [1.78, 3.536, 23.416], [8.74, 7.174, 19.607], [7.004, 9.934, 21.74], [3.56, 6.021, 20.036], [1.751, 8.455, 21.346], [3.711, 0.669, 19.891], [3.528, 1.134, 25.423], [3.526, 3.575, 25.374], [5.265, 7.112, 19.872], [8.79, 3.292, 21.308], [10.522, 1.136, 25.423], [3.528, 6.386, 25.423], [7.061, 2.137, 21.424], [1.725, 7.037, 19.804], [6.994, 5.964, 20.157], [3.494, 7.403, 21.56], [7.026, 8.826, 25.371], [8.777, 0.817, 23.597], [5.277, 6.064, 23.604], [5.337, 1.898, 19.609], [10.524, -0.301, 23.896], [5.294, 3.25, 21.235], [7.025, 6.383, 25.422], [10.526, 6.385, 25.421], [5.283, 8.788, 23.41], [5.274, 3.537, 23.414], [3.526, -0.3, 23.895], [5.351, 9.888, 19.773], [10.558, 2.165, 21.496], [1.776, 0.812, 23.612], [5.271, 8.565, 21.306], [5.278, 7.533, 24.995], [10.321, 6.462, 17.689], [3.527, 8.826, 25.364], [8.776, 2.283, 24.992], [7.026, 0.648, 19.956], [8.818, 1.942, 19.656], [8.777, 3.541, 23.41], [7.031, 1.132, 25.42], [8.776, 7.534, 24.996], [10.525, 3.577, 25.367], [7.029, -0.303, 23.895], [3.511, 4.687, 21.66], [1.658, 9.775, 19.79], [10.458, 5.948, 20.073], [8.74, 8.547, 21.315], [7.737, 3.49, 17.324], [1.776, 2.285, 25.0], [3.511, 9.936, 21.647], [3.527, 4.947, 23.9], [10.522, 8.827, 25.368], [10.444, 7.373, 21.526], [6.963, 4.648, 21.763], [8.484, 6.86, 17.357], [4.473, 3.343, 12.901], [8.828, 2.138, 17.565], [2.254, 2.898, 14.234], [6.973, 4.445, 13.977], [7.061, 7.411, 21.584], [5.754, 2.649, 15.61], [1.832, 6.687, 17.065], [1.697, 4.529, 19.647], [3.584, 3.342, 17.925], [5.481, 5.469, 15.882], [1.796, 3.218, 17.945], [5.589, 4.086, 17.39], [1.186, 7.01, 11.955], [5.334, 4.603, 19.676], [8.834, 4.007, 12.795], [8.755, 4.704, 19.917], [0.74, 1.879, 14.781], [10.741, 0.29, 18.071], [3.076, 0.188, 18.009], [3.393, 6.335, 17.901], [1.586, 8.537, 17.371], [10.57, 9.912, 21.774], [1.82, 1.981, 19.579], [10.193, 2.501, 13.502], [10.097, 5.516, 13.776], [1.616, 2.099, 16.548], [5.311, 0.882, 13.519], [5.901, 2.624, 13.85]]}, "run_times": ["melt and quench of 2 cells with the learned potential PET-MAD, 64 runs (173 atoms): 2,756 to 6,761 s each on 4 vCPUs (AMD EPYC, Intel Xeon).", "r²SCAN relaxation, 127 runs (173 atoms): 136 to 1,190 s each on 16 vCPUs (AMD EPYC, Intel Xeon).", "HSE06 single point, 4 runs (173 atoms): 491 to 932 s each on 16 vCPUs (AMD EPYC, Intel Xeon)."]}